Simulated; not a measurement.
{"formula": "NbCr2B4", "space_group": "Immm", "property": "plasma frequency and Fermi velocity", "method": {"name": "r²SCAN", "program": "The DFT code and BoltzTraP2 26.3.1", "known_error": "In our tests on 28 metals, its plasma frequencies missed the measured ones by 13% in the median and were mostly too high, most of all in the magnets Fe and FeSn, at 1.7 and 2.6 times the measured."}, "notes": ["BoltzTraP2 interpolated the bands from 1241 irreducible k-points. The sums over the Fermi surface are at 300 K, without spin–orbit coupling. The plasma frequency is Drude's, unscreened. All electrons are taken to have one mean free path λ, which isn't calculated. Correlations that make electrons heavier are left out.", "These are the figures of the magnetic order that is given, and can change much with that order.", "The remaining notes are on the crystal's structure and ground state.", "r²SCAN puts the magnetic metals Cr, Fe and Co too low in energy beside many of their compounds, so one that has been made can seem unstable, most of all where that element is among its competing phases.", "r²SCAN can give a metal moments that are too large, or that the real one lacks, and can choose the wrong order."], "caution": "The crystal's structure or ground state is in some doubt; see the notes after the results.", "structure": {"cell": {"a": 3.019, "b": 3.167, "c": 13.182}, "sites": [["Nb", "2a", 0, 0, 0], ["Cr", "4j", 0.5, 0, 0.187], ["B", "4i", 0, 0, 0.4292], ["B", "4j", 0.5, 0, 0.3572]], "relaxed_in": "r²SCAN", "starting_structure": "a calculated one from the Alexandria database"}, "values": {"plasma_frequency_eV": 3.54, "rms_fermi_velocity_1e5_m_per_s": 3.34, "resistivity_times_mean_free_path_1e-16_ohm_m2": 14.4, "lowest_plasma_frequency_eV": 2.38, "highest_plasma_frequency_eV": 4.34, "resistivity_times_mean_free_path_along_best_axis_1e-16_ohm_m2": 10.1, "resistivity_times_mean_free_path_along_worst_axis_1e-16_ohm_m2": 27.9}, "ground_state": {"method": "r²SCAN", "program": "dft", "energy_above_hull_meV_per_atom": 14, "magnetic_order": "antiferromagnetic"}, "notes_on_the_results": {"notes": ["The plasma frequency is 4.34 eV along b, 3.61 along a and 2.38 along c, with a root mean square of 3.54. On their own k-mesh, these sums have 0.39 states per eV and atom at the Fermi level.", "The resistivity times λ is 10.1 × 10⁻¹⁶ Ω m² along b, 13.6 along a and 27.9 along c, with a harmonic mean of 14.4.", "The remaining notes are on the crystal's structure and ground state.", "In its magnetic order, a distortion strains the crystal by up to 0.3%, which is averaged out in the structure that is given."]}, "run_times": {"this_property": ["r²SCAN single point with band energies, 6 runs (14 atoms, 800 k-points, spin-polarised): from 31 s (bands at 183 k-points) to 41 s (bands at 621 k-points) on 16 vCPUs (AMD EPYC), summing to 3.6 min.", "BoltzTraP2, band interpolation and Boltzmann transport, 3 runs (14 atoms): from 5 s (12 bands, 183 irreducible k-points) to 12 s (14 bands, 1,241 irreducible k-points) on 4 vCPUs (AMD EPYC), summing to 24 s.", "Together these used 59 vCPU-minutes."]}}